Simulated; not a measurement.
{"formula": "V(SO4)2Cl", "space_group": "C2/m", "property": "magnetic ground state among collinear orders", "method": {"name": "r²SCAN+rVV10", "program": "dft", "known_error": "On insulators without a U in our tests, it told rightly whether a magnet has a net moment or is an antiferromagnet in 124 of 135, missed measured ordered moments by 0.4 μB on average, and gave an order to 9 of 22 that really have none. Its competing phases and elements may have used any of our builds. Put on one zero, their energies agreed within 0.13 meV per atom in nine of ten, but about one magnetic run in fifty ended in another state."}, "notes": ["The moments are spins alone, and a site's is that within a sphere whose radius is about 0.4 of its atom's shortest bond.", "Without a U, the gap in r²SCAN+rVV10 of a compound with moments on an open d shell can be several times too narrow."], "caution": "Some of these results are doubtful; see the notes after them.", "values": {"magnetic_order": "ferromagnetic", "kind_of_order_is_decided_in_this_method": false, "net_moment_μB_per_formula_unit": 2.0, "magnetisation_T": 0.14, "site_moments_μB": {"V": 0.85, "Cl": 0.82}, "list_of_orders": [{"order": "parallel spins", "energy_meV_per_magnetic_atom": 0}, {"order": "spins opposed in all of the V–V pairs at 4.74 Å and all at 8.42 Å", "energy_meV_per_magnetic_atom": 0.1}, {"order": "spins opposed in none of the V–V pairs at 4.74 Å and half at 8.42 Å", "energy_meV_per_magnetic_atom": 279}, {"order": "spins opposed in none of the V–V pairs at 4.74 Å and all at 8.42 Å", "energy_meV_per_magnetic_atom": 557}]}, "structure": {"cell": {"a": 7.964, "b": 5.137, "c": 9.395, "beta": 122.09}, "sites": [["V", "2a", 0, 0, 0], ["S", "4i", 0.4751, 0, 0.1917], ["Cl", "2c", 0, 0, 0.5], ["O", "4i", 0.2634, 0, 0.0443], ["O", "4i", 0.4962, 0, 0.351], ["O", "8j", 0.0704, 0.2664, 0.1663]], "relaxed_in": "r²SCAN+rVV10", "starting_structure": "a calculated one from the Alexandria database"}, "ground_state": {"method": "r²SCAN+rVV10", "program": "dft", "energy_above_hull_meV_per_atom": 111}, "notes_on_the_results": {"notes": ["By their coarse meshes of k-points, the list's energies can be several meV off.", "The crystal's relaxation moved far from the starting structure.", "The magnetic order is undecided, since the lowest states are too close to rank with confidence. One of them has opposed spins and no net moment, and the values are for another.", "No state is clearly lower than this one, of those found from 11 collinear starts. The list's distances and energies, per V, are from rougher runs with fewer k-points, on the structure relaxed from parallel spins. With the two compared states relaxed and with the full k-points, the best other state lies 0.1 meV per V lower. That is so slight that parallel spins are shown by convention. The list leaves out further states, from +558 up. In the list, the states at +279 and +557 are metals."]}}